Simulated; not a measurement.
{"formula": "ScGe2TaO8", "space_group": "I-4m2", "property": "Bader charges", "method": {"name": "r²SCAN, with Bader's analysis of the density", "program": "our DFT code", "known_error": "In our tests on over 100 crystals, our DFT code's and VASP's mean charges of an element differed by 0.01 e in the median, and by about 0.3 e at most, in perchlorates, where our DFT code's match a calculation with all the electrons."}, "notes": ["Sites are numbered by element in the order of the structure's list, and are given only where an element's atoms differ by 0.05 e or more.", "A Bader charge is not an oxidation state: in a salt it's usually smaller, and in an alloy it also counts how the atoms share the space.", "Our own script averages the atoms' charges, and gives any maximum of the density on a bond between two like atoms of a non-metal or metalloid to those atoms.", "The values leave out spin–orbit coupling.", "The remaining notes are on the crystal's structure and ground state.", "In a wide-gap oxide of Ti, V, Nb, Ta, Mo or W, the gap in r²SCAN is typically 0 to 15% below the measured edge of absorption, by our tests."], "values": {"mean_charges_e": {"Sc": 2.18, "Ge": 2.47, "Ta": 3.11, "O": -1.28}, "charges_of_unlike_sites_e": {"Ge1": 2.5, "Ge2": 2.45}, "mean_basin_volumes_Å3": {"Sc": 8.1, "Ge": 7.8, "Ta": 8.7, "O": 12.7}}, "structure": {"cell": {"a": 6.572, "c": 6.209}, "sites": [["Sc", "2a", 0, 0, 0], ["Ge", "2b", 0, 0, 0.5], ["Ge", "2c", 0, 0.5, 0.25], ["Ta", "2d", 0, 0.5, 0.75], ["O", "8i", 0.1965, 0, 0.3125], ["O", "8i", 0.3163, 0, 0.9526]], "relaxed_in": "r²SCAN", "starting_structure": "a calculated one from the Alexandria database"}, "ground_state": {"method": "r²SCAN", "program": "our DFT code", "energy_above_hull_meV_per_atom": 76, "magnetic_order": "none"}, "run_times": {"this_property": ["Our DFT code, r²SCAN single point with Bader charges (12 atoms, 256 k-points): 17 s on 4 vCPUs (AMD EPYC)."]}}